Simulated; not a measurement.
{"formula": "Pt3Ga", "space_group": "P4/mbm", "property": "relaxed structure and formation energy", "method": {"name": "r²SCAN", "program": "our DFT code", "known_error": "On alloys and other crystals with few anions or none in our tests, it missed measured formation enthalpies by 0.05 eV per atom and volumes by 1.5% on average. Its competing phases and elements may have used one too. Put on one zero, their energies agreed within 0.13 meV per atom in nine of ten, but about one magnetic run in fifty ended in another state."}, "notes": ["The values with spin–orbit coupling rest on a further run, with no atom moved. All the others leave it out. In our tests on six compounds, our DFT code and VASP differed by 0.01 eV per atom on average in the coupling's effect on the formation energy.", "The hull is built from a list of measured and predicted phases of these elements, in the same method. Most of those were relaxed by a learned potential and then loosely by DFT, which in a few left the potential's cell as it was.", "In our tests the cohesive energies of 22 transition metals missed by 0.4 eV per atom on average, and a compound carries its elements' errors in proportion.", "The states at the Fermi level are averaged over about 0.1 eV.", "A label such as Pt1 counts that element's sites, in the structure's order.", "The formation energy is relative to fcc Pt and α-Ga."], "structure": {"cell": {"a": 5.499, "c": 7.918}, "sites": [["Pt", "4e", 0, 0, 0.246], ["Pt", "4g", 0.1902, 0.6902, 0], ["Pt", "4h", 0.2717, 0.7717, 0.5], ["Ga", "4f", 0, 0.5, 0.2621]], "relaxed_in": "r²SCAN", "before_relaxation": {"source": "a measured one from the Crystallography Open Database", "space_group": "P4/mbm", "cell": {"a": 5.472, "c": 7.886}, "sites": [["Pt", "4e", 0, 0, 0.249], ["Pt", "4g", 0.21, 0.71, 0], ["Pt", "4h", 0.269, 0.769, 0.5], ["Ga", "4f", 0, 0.5, 0.242]]}}, "values": {"formation_energy_eV_per_atom": -0.479, "energy_above_hull_meV_per_atom": 0, "cohesive_energy_eV_per_atom": 5.45, "band_gap_eV": 0.0, "states_at_fermi_level_per_eV_per_atom": 0.54, "unenhanced_sommerfeld_coefficient_mJ_per_K2_per_mol_of_atoms": 1.27, "density_g_per_cm3": 18.17, "volume_Å3_per_atom": 14.96, "magnetic_order": "none", "formation_energy_with_spin_orbit_eV_per_atom": -0.448, "band_gap_with_spin_orbit_eV": 0.0, "states_at_fermi_level_with_spin_orbit_per_eV_per_atom": 0.56, "dimensions_of_bonding": 3, "is_polar": false, "nearest_neighbours_Å": {"Pt–Ga": 2.55}, "neighbours": {"Pt1": "4 Ga at 2.75 Å and 8 Pt (4 at 2.79 and 4 at 2.80 Å) [cuboctahedron]", "Pt2": "4 Ga (2 at 2.55 and 2 at 3.18 Å) and 9 Pt (4 at 2.79, 4 at 2.83 and 1 at 2.96 Å)", "Pt3": "4 Ga (2 at 2.59 and 2 at 2.83 Å) and 8 Pt (4 at 2.76 and 4 at 2.80 Å) [cuboctahedron]", "Ga": "12 Pt (10 at 2.55 to 2.83 and 2 at 3.18 Å) [distorted cuboctahedron]"}, "shortest_distances_of_other_pairs_Å": {"Ga–Ga": 3.77}, "lowest_mixture_of_other_formulas": [{"formula": "Pt5Ga2", "space_group": "Pnma", "share_of_atoms": 0.795, "formation_energy_eV_per_atom": -0.501, "structure_is_by_analogy": true}, {"formula": "Pt8Ga", "space_group": "I4/mmm", "share_of_atoms": 0.204, "formation_energy_eV_per_atom": -0.205, "structure_is_from": "OQMD"}], "energy_above_that_mixture_meV_per_atom": -39}, "measured": ["Measured at an unlisted temperature: a = 5.472 Å and c = 7.886 Å (Chattopadhyay and Schubert, Journal of the Less-Common Metals 41, 19, 1975; COD 1523390). The relaxed volume is 1.4% larger. In the measured cell, the relaxed fractional coordinates put every atom within 0.16 Å of its measured place. One Pt atom's 4 nearest Ga in the measured crystal lie at a mean of 2.73 Å, and in the relaxed one the same atoms lie at a mean of 2.86 Å. Either the calculation or the measurement may be at fault, since published coordinates are often much less sure than the cell.", "Measured on GaPt3 (Pm-3m): formation enthalpy -165 kJ/mol (powder, direct synthesis calorimetry at 1373 K).", "Measured: volume 14.76 Å³/atom (diffraction)."], "notes_on_the_results": {"notes": ["DFT reaches this structure both by itself and after a learned potential has taken the relaxation's first steps. No distortion of lower symmetry was looked for, except any that an order of spins or orbitals brings, so the crystal may be unstable against one.", "Another structure of this formula, one from the Materials Project in space group I4/mcm, lies 3 meV per atom above the crystal, which counts as a tie, and has nearly the same volume.", "No lower state came from starting with parallel spins."]}, "run_times": {"relaxation_and_ground_state": ["Our DFT code, r²SCAN single point, 6 runs (16 atoms): from 10 s (36 k-points, spin-polarised) to 35 s (392 k-points) on 4 vCPUs (Intel Xeon), summing to 1.9 min.", "Our DFT code, r²SCAN relaxation (16 atoms, 150 k-points, 7 steps): 27 s on 16 vCPUs (AMD EPYC).", "Our DFT code, r²SCAN relaxation (16 atoms, 64 k-points, 5 steps): 13 s on 4 vCPUs (AMD EPYC 9R45).", "Our DFT code, r²SCAN single point with band energies (16 atoms, 245 k-points, bands at 100 k-points): 33 s on 4 vCPUs (Intel Xeon 6975P-C).", "Our DFT code, r²SCAN single point with density of states (16 atoms, 72 k-points, 576-point k-mesh for the density of states): 12 s on 16 vCPUs (AMD EPYC).", "Our DFT code, r²SCAN+SOC single point with density of states (16 atoms, 72 k-points, 576-point k-mesh for the density of states): 4 s on one H100 GPU.", "Together these used 21 vCPU-minutes and 4 s of an H100."]}}